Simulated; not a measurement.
{"formula": "PbGe3S4", "space_group": "Pm", "property": "refractive index and optical absorption", "method": {"name": "r²SCAN+rVV10 by independent particles, moved to HSE06's gap, without excitons, local fields, phonons or spin–orbit coupling", "program": "dft", "known_error": "In our tests on 54 crystals with direct gaps over 1.2 eV, it missed the refractive index measured below the gap by 3% on average, while Abbe numbers were about a quarter too high, and absorption near the edge was often only half the measured."}, "notes": ["Local fields would lower the index and the absorption most for light polarised perpendicular to its layers. In our tests on four layered semiconductors, that index less the one within the layers was 0.2 to 0.6 too high, so a large birefringence may be half the real one, and a small one many times too small or of the wrong sign. If p, d or f levels of Pb form a band edge, spin–orbit coupling mixes them, which can brighten a weak or forbidden transition, though not one that parity forbids, and can shrink the spread between polarisations.", "The onsets share the error of HSE06's gap. In our tests on 56 compounds of Tl, Pb or Bi, HSE06 without spin–orbit coupling missed the measured gap by 0.5 eV on average, and was usually too wide.", "Coordinates of k are in the reciprocal axes of the conventional cell.", "The remaining notes are on the crystal's structure and ground state.", "Without spin–orbit coupling, the gap in r²SCAN+rVV10 of a compound of Pb, Bi or Po can be far wider than the real one, as it is in PbTe and Bi₂Te₃.", "With spin–orbit coupling a gap in r²SCAN+rVV10 is usually too narrow, so it needn't be nearer the real one than the gap without."], "caution": "Some of these results are doubtful; see the notes after them.", "values": {"refractive_index_at_long_wavelengths": 3.33, "electronic_permittivity": 11.1, "refractive_index_at_589_nm": 4.03, "refractive_index_at_589_nm_by_polarisation": {"at 14° from a": 3.8, "along b": 4.07, "at 14° from c": 4.21}, "birefringence_at_long_wavelengths": 0.109, "birefringence_at_589_nm": 0.415, "abbe_number": null, "onset_of_direct_absorption_at_1_per_μm_eV": 1.82, "onset_above_band_gap_eV": 0.48, "onset_of_direct_absorption_at_10_per_μm_eV": 2.41, "direct_absorption_at_589_nm_per_μm": 3.0, "efficiency_of_an_ideal_solar_cell_0.5_μm_thick_by_direct_absorption_percent": 17.4}, "structure": {"cell": {"a": 4.401, "b": 3.731, "c": 10.764, "beta": 90.17}, "sites": [["Pb", "1a", 0, 0, 0], ["Ge", "1a", 0.2403, 0, 0.5006], ["Ge", "1b", 0.5288, 0.5, 0.7297], ["Ge", "1b", 0.749, 0.5, 0.2502], ["S", "1a", 0.3978, 0, 0.2727], ["S", "1a", 0.8875, 0, 0.7442], ["S", "1b", 0.4408, 0.5, 0.9492], ["S", "1b", 0.8881, 0.5, 0.4629]], "relaxed_in": "r²SCAN+rVV10", "starting_structure": "a calculated one, made by putting other elements into a structure from the Materials Project or the Crystallography Open Database and relaxing it with the learned potential PET-OMat"}, "ground_state": {"method": "r²SCAN+rVV10", "program": "dft", "energy_above_hull_meV_per_atom": 55, "magnetic_order": "none"}, "notes_on_the_results": {"notes": ["Every transition is moved up by 0.34 eV, which makes the least direct gap 1.82 eV, as in HSE06. The band gap in HSE06 is 1.34 eV, and without phonons nothing is absorbed between the two.", "The transition across r²SCAN+rVV10's least direct gap, at a point near k = (0.46, 0, 0.17), is weak: its Kane energy 2|p|²/m is 0.99 eV, as a mean over polarisations. The first transition at that point whose mean Kane energy is 1 eV or more lies 1.35 eV higher.", "Some polarisation reaches 1 per μm at 1.82 eV, and at 2.14 eV all of them do, a spread of 0.33 eV. The first polarisation lies nearly perpendicular to the bc plane and the last along b, 90° apart.", "Up to 9 eV, the mean ε₂, smoothed by 0.1 eV, has a peak of 17 at 4.8 eV.", "Light of 589 nm lies above the direct gap, so the index there is the real part of a complex one, which we haven't tested and which can change fast with the wavelength. The mean index rises by 0.6543 from 656 to 486 nm, for an Abbe number of 4.6, which doesn't count, since the crystal absorbs at or near those wavelengths.", "Sunlight (AM1.5G) offers 35.1 mA/cm² above the band gap of 1.34 eV, of which a film 500 nm thick on a mirror, with no reflection at its front, absorbs 18.4 by direct transitions. With only the radiative loss of a perfect absorber with that gap, a film's efficiency would be 17.4%. With so indirect a gap a real film also absorbs with a phonon's help, as silicon does, and could be far more efficient.", "Spin–orbit coupling, which is left out, narrows the least direct gap by 0.07 eV, and may move the onsets by as much."]}, "run_times": {"this_property": ["HSE06 single point with band energies (8 atoms, 96 k-points, bands at 4 k-points): 17 s on 16 vCPUs (AMD EPYC).", "r²SCAN+rVV10 single point with independent-particle optics (8 atoms, 100 k-points, 50-point k-mesh for the optics, 74 bands, k·p interpolation between the k-points): 38 s on 4 vCPUs (Intel Xeon).", "r²SCAN+rVV10 single point with independent-particle optics (8 atoms, 100 k-points, 1 k-point for the optics, 13 empty bands): 31 s on 4 vCPUs (Intel Xeon).", "Together these used 9.1 vCPU-minutes."]}}